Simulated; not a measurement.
{"material": "amorphous Si₅₃Mg₂₈K₁₃Zn₆ oxide", "family": "silicate glasses and oxynitrides", "design": {"base": "Si", "second": "Zn", "second_percent": 6, "third": "K", "third_percent": 13, "fourth": "Mg", "fourth_percent": 28, "nitrogen": 0}, "nominal_atomic_percent": {"K": 5.27, "Mg": 11.36, "O": 59.43, "Si": 21.5, "Zn": 2.43}, "method": "One cell of this glass, which learned potentials quenched from the melt and DFT then relaxed. One cell's values scatter about the glass's. Springs kept the hot anions from pairing. So fast a quench leaves more disorder than a real glass has, and the composition may really crystallise or unmix. VASP then calculated the cells in r²SCAN+rVV10 at one k-point, without spin. A cell counts as relaxed if no force is over 0.15 eV/Å. A learned potential proposes how the ions follow a strain or a field, and directions in which it slides are pinned. That can leave one cell's modulus a fifth too high. The moduli are Voigt's averages, an upper bound. Neighbours are counted within 1.32 times the cation's usual distance to its three nearest anions, and their means are over the cations. The mean bond length averages each kind of bond's median. The formation energy is from the elements' crystals and molecules, whose runs had their own cutoff and k-meshes, with no correction. The electrons' responses are plain r²SCAN's. The spectrum is of independent electrons on a finer mesh, with the empty bands raised by HSE06's shift. Tauc's line is fitted where α is 30,000 to 200,000 per cm, and no gap is given where it ends well below the cells' lowest transitions. The index is at 633 nm, from ε∞ in a finite field, with that spectrum's dispersion.", "check_against_measurements": {"summary": "Against measurements on dense films and bulk glasses of oxides and oxynitrides, this method's mean error, and its root-mean-square error in a change, were: density 1% low and 5% (45 cases); Young's modulus 18% low and 21% (29 cases); index 1% high and 3% (34 cases); dielectric constant κ 3% low and 37% (76 cases); Tauc gap 13% low and 23% (31 cases, and 1 with no value). Over amorphous materials of all sorts, they were 1% high and 2% for 50 bond lengths, and 1% high and 13% for 53 coordination numbers. No formation energy or thermal conductivity was compared.", "properties": {"density": {"bar": "met", "least_change_taken_as_resolved": "12%"}, "Young's modulus": {"bar": "missed, with an error in a change of 21% (23% among films), against a bar of 11% and 64% for predicting no change", "least_change_taken_as_resolved": "26%"}, "refractive index": {"bar": "missed, with an error in a change of 4.1% among films, against a bar of 3.5% and 19% for predicting no change", "least_change_taken_as_resolved": "7%"}, "dielectric constant κ": {"bar": "missed, with an error in a change of 37% (45% among films), against a bar of 15% and 90% for predicting no change", "least_change_taken_as_resolved": "45%"}, "Tauc gap": {"bar": "missed, with an error in a change of 23%, against a bar of 9% and 39% for predicting no change", "least_change_taken_as_resolved": "26%"}, "mean bond length": {"bar": "missed, with an error in a change of 2.7% among films, against a bar of 2% and 22% for predicting no change", "least_change_taken_as_resolved": "4%"}, "mean coordination number": {"bar": "missed, with an error in a change of 13% (15% among films), against a bar of 10% and 69% for predicting no change", "least_change_taken_as_resolved": "17%"}}}, "atoms_in_the_cell": {"K": 6, "Mg": 11, "O": 59, "Si": 21, "Zn": 3}, "density_g_per_cm3": 2.683, "youngs_modulus_gpa": 75.248, "mean_coordination": 4.805, "mean_bond_length_angstrom": 2.085, "formation_energy_ev_per_atom": -2.842, "bulk_modulus_gpa": 49.465, "shear_modulus_gpa": 30.185, "failures": [], "structure_from_the_learned_potential": {"cubic_cell_side_angstrom": 11.19, "positions_angstrom": {"K": [[2.475, 6.603, 0.638], [8.026, 6.56, 7.942], [8.419, 1.278, 3.784], [5.798, 8.314, 0.058], [2.702, 7.781, 7.107], [10.093, 7.327, 1.786]], "Mg": [[7.07, 9.943, 5.835], [9.88, 3.539, 6.595], [8.104, 4.85, 4.403], [1.012, 3.483, 1.99], [4.78, 1.628, 0.324], [5.58, 5.425, 3.218], [5.516, 10.788, 2.439], [4.881, 5.004, 8.241], [4.654, 10.735, 8.599], [10.61, 1.63, 8.673], [1.813, 3.872, 7.613]], "O": [[4.842, 6.42, 6.9], [0.419, 6.796, 4.857], [2.517, 5.281, 4.496], [5.945, 1.971, 5.141], [5.432, 1.588, 2.443], [5.713, 10.401, 4.326], [0.426, 4.815, 6.736], [3.001, 2.02, 10.426], [9.072, 3.097, 1.743], [1.894, 2.786, 3.649], [3.542, 9.274, 9.283], [2.118, 9.27, 0.321], [10.365, 1.489, 6.719], [6.748, 4.071, 0.757], [7.092, 1.402, 7.488], [11.144, 10.037, 6.919], [5.693, 5.647, 9.945], [0.723, 5.412, 2.539], [3.541, 0.655, 5.185], [7.078, 10.025, 1.689], [10.192, 2.475, 10.665], [11.189, 1.65, 1.812], [8.085, 3.287, 5.85], [0.92, 8.729, 9.077], [0.084, 0.217, 4.623], [2.263, 7.494, 3.239], [8.86, 10.698, 5.667], [4.107, 11.052, 0.889], [8.841, 9.392, 11.07], [3.387, 9.278, 4.982], [4.415, 3.73, 0.098], [9.726, 9.858, 2.328], [6.749, 8.081, 6.055], [5.582, 3.441, 7.239], [5.071, 5.983, 1.384], [8.889, 4.728, 10.921], [10.898, 7.341, 7.24], [6.837, 3.669, 3.345], [6.502, 5.706, 4.93], [7.764, 2.401, 9.853], [1.676, 11.14, 9.748], [4.755, 7.233, 4.225], [2.889, 3.316, 6.091], [1.93, 10.789, 2.545], [1.788, 4.114, 0.304], [5.579, 0.95, 9.773], [3.077, 4.414, 9.068], [3.971, 9.09, 2.349], [8.824, 0.66, 0.926], [1.214, 2.302, 8.575], [9.403, 8.854, 8.625], [7.618, 10.801, 9.211], [8.384, 5.563, 2.384], [4.37, 3.689, 3.823], [9.435, 5.524, 5.739], [5.189, 10.386, 6.781], [10.189, 11.182, 9.505], [9.62, 3.645, 8.491], [3.41, 0.927, 8.039]], "Si": [[10.348, 0.021, 5.988], [1.411, 6.177, 3.741], [2.941, 10.136, 1.482], [10.866, 6.114, 6.138], [9.049, 10.128, 9.618], [2.879, 3.711, 4.537], [9.858, 1.894, 0.962], [4.463, 10.518, 5.345], [6.756, 2.647, 6.459], [10.891, 8.814, 7.944], [9.045, 3.434, 9.939], [2.092, 9.593, 9.872], [7.025, 1.149, 9.106], [2.945, 3.669, 10.521], [5.52, 4.974, 0.204], [3.612, 8.265, 3.729], [5.748, 6.913, 5.657], [5.658, 2.648, 3.628], [2.312, 1.289, 9.132], [8.235, 4.434, 1.281], [8.584, 10.255, 1.27]], "Zn": [[1.891, 0.868, 4.246], [4.154, 1.979, 6.618], [11.189, 10.967, 2.679]]}}, "structure_relaxed_by_dft": {"cubic_cell_side_angstrom": 11.136, "positions_angstrom": {"K": [[2.488, 6.577, 0.621], [7.966, 6.456, 7.93], [8.383, 1.233, 3.758], [5.812, 8.293, 11.103], [2.658, 7.767, 7.071], [10.058, 7.254, 1.586]], "Mg": [[7.049, 9.873, 5.812], [9.849, 3.521, 6.56], [8.081, 4.836, 4.386], [0.991, 3.47, 1.984], [4.755, 1.644, 0.34], [5.58, 5.425, 3.187], [5.489, 10.721, 2.413], [4.844, 4.969, 8.187], [4.621, 10.679, 8.579], [10.539, 1.637, 8.635], [1.799, 3.874, 7.579]], "O": [[4.771, 6.382, 6.863], [0.424, 6.802, 4.841], [2.522, 5.287, 4.461], [5.945, 1.958, 5.099], [5.408, 1.574, 2.408], [5.707, 10.345, 4.301], [0.421, 4.78, 6.667], [2.979, 2.02, 10.39], [9.05, 3.069, 1.755], [1.886, 2.79, 3.636], [3.494, 9.224, 9.256], [2.07, 9.217, 0.352], [10.33, 1.493, 6.689], [6.712, 4.036, 0.749], [7.097, 1.389, 7.456], [11.11, 9.986, 6.9], [5.702, 5.612, 9.865], [0.695, 5.392, 2.528], [3.542, 0.672, 5.16], [7.037, 9.946, 1.669], [10.154, 2.461, 10.612], [0.028, 1.616, 1.802], [8.076, 3.266, 5.804], [0.863, 8.674, 9.086], [0.084, 0.21, 4.596], [2.253, 7.482, 3.196], [8.822, 10.636, 5.659], [4.083, 11.0, 0.849], [8.809, 9.315, 11.01], [3.379, 9.234, 4.961], [4.375, 3.744, 0.108], [9.692, 9.755, 2.317], [6.712, 8.022, 6.053], [5.578, 3.414, 7.212], [5.075, 5.993, 1.358], [8.858, 4.719, 10.908], [10.851, 7.291, 7.231], [6.839, 3.652, 3.295], [6.461, 5.639, 4.929], [7.734, 2.389, 9.826], [1.623, 11.093, 9.73], [4.753, 7.192, 4.187], [2.9, 3.328, 6.076], [1.947, 10.741, 2.563], [1.738, 4.115, 0.297], [5.521, 0.991, 9.718], [3.056, 4.414, 9.024], [3.985, 9.055, 2.327], [8.787, 0.634, 0.928], [1.191, 2.319, 8.551], [9.307, 8.8, 8.558], [7.512, 10.722, 9.205], [8.345, 5.553, 2.395], [4.367, 3.678, 3.791], [9.373, 5.524, 5.709], [5.177, 10.347, 6.766], [10.093, 11.133, 9.436], [9.565, 3.665, 8.455], [3.361, 0.903, 8.006]], "Si": [[10.311, 0.019, 5.968], [1.398, 6.173, 3.714], [2.933, 10.09, 1.478], [10.807, 6.097, 6.102], [8.965, 10.065, 9.561], [2.882, 3.715, 4.517], [9.829, 1.864, 0.96], [4.458, 10.475, 5.323], [6.751, 2.624, 6.418], [10.813, 8.767, 7.919], [9.004, 3.437, 9.909], [2.042, 9.545, 9.852], [6.981, 1.154, 9.072], [2.908, 3.668, 10.474], [5.506, 4.962, 0.187], [3.611, 8.229, 3.701], [5.708, 6.861, 5.637], [5.65, 2.637, 3.592], [2.274, 1.287, 9.106], [8.188, 4.398, 1.317], [8.548, 10.171, 1.269]], "Zn": [[1.882, 0.876, 4.231], [4.14, 1.966, 6.611], [0.016, 10.861, 2.667]]}}, "run_times": ["melt and quench on the learned potential PET-MAD-S 1.6 (with VASP's single points, to correct its pressure), 6 runs (99 to 101 atoms): 7,254 to 8,205 s each on 4 vCPUs (AMD EPYC).", "r²SCAN+rVV10 relaxation in VASP, 6 runs (99 to 101 atoms): 400 to 2,045 s each on 16 vCPUs (AMD EPYC, Intel Xeon).", "r²SCAN response to a field in VASP, 4 runs (99 to 101 atoms): 1,188 to 1,628 s each on 16 vCPUs (AMD EPYC).", "r²SCAN+rVV10 force constants in VASP, 4 runs (99 to 101 atoms): 647 to 1,014 s each on 16 vCPUs (AMD EPYC).", "r²SCAN+rVV10 elastic constants in VASP, 6 runs (99 to 101 atoms): 1,446 to 2,156 s each on 16 vCPUs (AMD EPYC, Intel Xeon).", "HSE06 levels in VASP, 4 runs (99 to 101 atoms): 175 to 225 s each on 16 vCPUs (AMD EPYC).", "r²SCAN optical spectrum in VASP, 4 runs (99 to 101 atoms): 608 to 1,052 s each on 16 vCPUs (AMD EPYC)."]}